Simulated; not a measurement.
{"molecule": "NbH", "what": "The cross section and rate for the ionisation of niobium monohydride by electrons, with its polarisability, in the gas", "formula": "HNb", "about": "Each species is calculated as one molecule in vacuum, in its lowest form found. Molecules are chosen to fill series, and some have never been made.", "series": ["The ions of MH, in the gas", "The ions of NbX, in the gas", "The ions of NbHₙ, in the gas"], "method": {"structure": "The lowest form found of the neutral, a quintet, from starts that the learned potential OrbMol-v2 proposed. It was relaxed in ωB97X-D3(BJ), in PySCF.", "cross_section": "The binary-encounter-Bethe (BEB) model of Kim and Rudd (Phys. Rev. A 50, 3954), a formula with no fitted constant, on the binding and kinetic energies of Hartree–Fock orbitals from PySCF 2.15.1. Those are in def2-TZVP. The level with the largest share (98%) of the orbital that ωB97X-D3(BJ)'s ion lacks is moved to ωB97M-V's vertical ionisation energy, as is any that lies above that, and the others keep Hartree–Fock's energies, which are often too deep. The rates depend strongly on those levels, so they're rougher than the peak. It's the total over all the ions that a collision gives, but leaves out excitation followed by autoionisation. Orbitals of like energies are listed together. Atoms beyond Ne have that basis uncontracted, and SBKJC core potentials, after Huo and Kim (Chem. Phys. Lett. 319, 576). Ionisation from those cores is left out.", "on_G₀W₀'s_levels": "The same sum, on ωB97X-D3(BJ)'s orbitals in that basis, with their binding energies from PySCF's G₀W₀ (density-fitted, by analytic continuation), and with no level moved. Each estimates a band of the photoelectron spectrum, without spin–orbit coupling, though beyond about 20 eV a real band often breaks up into satellites. Levels that DFT puts deeper than 40 eV only keep DFT's energies, and are marked so. A level's make-up is Löwdin's, in the free atoms' orbitals. Each spin has levels of its own, which only roughly stand for the ion's multiplets.", "dipole_and_polarisability": "ωB97M-V without its VV10 term, in PySCF, with all electrons in x2c-TZVPPall and diffuse functions. The polarisability is the electronic part alone, from the dipole in small static fields."}, "checks_against_measurements": ["On 1 measured peak cross section of a transition metal's compound, BEB on Hartree–Fock's levels is off by 0.30 Å² (2.0%), but that is too few to judge. BEB on G₀W₀'s levels is off by 9.7%.", "The rates, and the cross sections away from the peak, aren't checked.", "On 23 measured first photoelectron bands of transition metals' compounds (mostly closed shells), G₀W₀ is off by a mean of 0.25 eV (2.6%) and at most 0.7 eV, which passes the limit of 5% that was set beforehand. Their deeper levels aren't checked.", "On 16 measured polarisabilities (of hydrides, halides, three metallocenes and OsO4), ωB97M-V is off by a mean of 0.31 Å³ (3.6%), which passes the limit of 6% that was set beforehand, as do its trends. It had no case like this one, so this counts as unchecked."], "vertical_ionisation_energy_eV": {"ωB97M-V": 6.93, "PBE0-D3(BJ)": 7.15, "r²SCAN-D4": 7.27, "B2GP-PLYP-D3(BJ)": 6.99, "CCSD(T)": 7.05}, "Hartree–Fock_orbitals_[binding_eV,kinetic_eV,electrons]": [[6.8, 14.3, 1, "moved to the ionisation energy"], [9.1, 44.1, 2], [9.7, 45.0, 1], [10.1, 16.1, 1], [10.5, 19.4, 1], [41.8, 46.1, 3], [47.0, 44.7, 3], [71.8, 31.0, 1], [75.6, 30.3, 1]], "BEB_cross_section_Å²": {"8 eV": 0.272, "10 eV": 0.891, "12 eV": 1.96, "15 eV": 3.37, "20 eV": 4.95, "30 eV": 6.41, "50 eV": 6.98, "70 eV": 6.83, "100 eV": 6.29, "200 eV": 4.71, "500 eV": 2.67, "1000 eV": 1.6}, "its_peak": {"eV": 52, "Å²": 6.99}, "BEB_rate_coefficient_for_Maxwellian_electrons_m³_per_s": {"kT = 2 eV": {"value": 1.1e-15, "with_the_methods'_highest_and_lowest_ionisation_energies": [9.2e-16, 1.1e-15]}, "kT = 3 eV": {"value": 5.3e-15, "with_the_methods'_highest_and_lowest_ionisation_energies": [4.8e-15, 5.3e-15]}, "kT = 5 eV": {"value": 2.2e-14, "with_the_methods'_highest_and_lowest_ionisation_energies": [2.1e-14, 2.2e-14]}, "kT = 10 eV": {"value": 7.6e-14, "with_the_methods'_highest_and_lowest_ionisation_energies": [7.3e-14, 7.6e-14]}}, "on_G₀W₀'s_levels": {"G₀W₀_levels_[binding_eV,kinetic_eV,electrons,make-up]": [[7.1, 17.8, 1, "68% Nb 5s, 27% Nb 4d"], [7.5, 43.1, 2, "98% Nb 4d"], [8.1, 44.0, 1, "99% Nb 4d"], [9.5, 17.5, 1, "66% H 1s"], [10.0, 20.5, 1, "58% H 1s, 27% Nb 4d"], [38.4, 45.7, 3, "100% Nb 4p"], [41.1, 45.0, 3, "100% Nb 4p", "DFT's"], [64.2, 31.1, 1, "99% Nb 4s", "DFT's"], [66.1, 30.9, 1, "99% Nb 4s", "DFT's"]], "BEB_cross_section_Å²": {"8 eV": 0.301, "10 eV": 1.39, "12 eV": 2.68, "15 eV": 4.23, "20 eV": 5.93, "30 eV": 7.48, "50 eV": 8.1, "70 eV": 7.89, "100 eV": 7.26, "200 eV": 5.4, "500 eV": 3.04, "1000 eV": 1.81}, "its_peak": {"eV": 52, "Å²": 8.1}, "BEB_rate_coefficient_for_Maxwellian_electrons_m³_per_s": {"kT = 2 eV": 1.5e-15, "kT = 3 eV": 7e-15, "kT = 5 eV": 2.8e-14, "kT = 10 eV": 9.2e-14}, "agreement": "Its first level, at 7.08 eV, is 2% above ωB97M-V's vertical ionisation energy. Its peak is 16% above that on Hartree–Fock's levels, and its rate at kT = 3 eV is 31% above theirs."}, "in_ωB97M-V": {"dipole_moment_D": 2.58, "mean_polarisability_Å³": 13.0}, "atoms_in_ωB97X-D3(BJ)_Å": "Nb 0.000 0.000 0.000; H -0.898 -1.521 -0.226", "run_times": ["ωB97X-D3(BJ) relaxations of a neutral species, with its vibrations, and its single points in four functionals and with spin–orbit coupling, and its ions at that structure, its Hartree–Fock orbitals and its dipole in small fields, in PySCF (2 atoms): 148 s on 4 vCPUs (AMD EPYC).", "ωB97X-D3(BJ) single points of a neutral and its cation, with the neutral's Hartree–Fock orbitals and G0W0 levels, in PySCF (2 atoms): 16 s on 4 vCPUs (Intel Xeon)."]}